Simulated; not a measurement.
{"guest": "W", "face": "NbSi₂(10-12)", "about": "W in place of Si, from the face inwards. That bears on whether it gathers at the face of a growing film of NbSi2, or is buried in it. The face was cut from the crystal with a = 4.81, c = 6.61 Å, with Si outermost.", "method": "Plane-wave PAW DFT in VASP 6.6.1, with its usual datasets at 450 eV. rev-vdW-DF2 made the structures, from the proposals of the learned potential PET-MAD. RPBE, BEEF-vdW and r²SCAN+rVV10 are single points on those, with all lengths scaled to each one's own lattice. The face is an ideal one, in a small cell with no other defect, and energies are electronic unless they say otherwise. The slab is Nb24Si52, 10.2 Å thick with its lowest 24 atoms held, in a cell of 1.02 nm² by 23.9 Å. Its k-mesh is 2×2 shifted for structures and 4×3 shifted for energies, which are extrapolated from a Gaussian smearing of 0.2 eV, and have a dipole correction. The slab's runs have no spin, and each state was tested for a magnet from one start in rev-vdW-DF2. As the clean slab relaxed, an atom moved by 0.39 Å from the ideal cut. Against rev-vdW-DF2's, lengths are +0.5% in RPBE, +0.0% in BEEF-vdW, -0.4% in r²SCAN+rVV10. The guest is counted from solid W, and the atom that it replaces from solid Si, which needn't be in equilibrium with this compound.", "search": "One Si atom was replaced in each of 4 of its planes. At each site, PET-MAD relaxed 32 starts up to 1.5 Å off the site, and DFT the lowest one or two that stayed within 2.4 Å of it and left the other atoms on theirs. Any structure in which whole planes of the film had slid was set aside, even if lower, since these values are for the unfaulted film. The guest may be lower between the atoms, on top of the face, or where a neighbour has filled the site, none of which is sought here, and nor is any barrier.", "known_errors": ["Our check against measurements, mostly quoted ones, had only lone atoms in pure metals, with no halogen and only two on a lattice site. It added the interstitials' zero-point energies. For the deepest H's energy against the enthalpy of solution in the bulk, in 14 cases (H), rev-vdW-DF2 was off by a mean 0.11 eV (24% of their mean size), and by 21% in the changes between them, which met our mark. The first figure is 42% in RPBE, 52% in BEEF-vdW and 23% in r²SCAN+rVV10. For the face's state against the deepest, beside the enthalpy of segregation, in 15 cases (C, S, Si and H), rev-vdW-DF2 was off by a mean 0.29 eV (23% of their mean size), and by 56% in the changes between them, which missed our mark. The first figure is 25% in RPBE, 25% in BEEF-vdW and 30% in r²SCAN+rVV10. Those on a lattice site were off by 0.70 eV (50%) and 0.75 eV (79%), against measurements that we had marked beforehand as weak.", "In random samples, the differences between a case's states and tops moved by a mean 0.01 eV (1% of their mean size) and at most 0.10 eV, in 174 cases, with two more k-points each way in rev-vdW-DF2. Lone atoms' formation energies then moved by a mean 0.01 eV (1% of their mean size) and at most 0.14 eV, in 171 cases. The Bader charges' grid wasn't tested.", "Our DFT code, a second code with its own datasets, differed on the energies between states and tops by a mean 0.02 eV (1% of their mean size) and at most 0.14 eV, in 122 cases, and in r²SCAN+rVV10 by a mean 0.02 eV (1% of their mean size) and at most 0.15 eV, in 122 cases. It didn't repeat the formation energies.", "On lattice sites, a larger slab moved those differences in rev-vdW-DF2 by a mean 0.11 eV (13% of their mean size) and at most 0.53 eV, in 18 cases, and the formation energies by a mean 0.09 eV (5% of their mean size) and at most 0.59 eV, in 20 cases.", "Between the atoms, a larger slab moved those differences in rev-vdW-DF2 by a mean 0.08 eV (4% of their mean size) and at most 0.37 eV, in 9 cases, and the formation energies by a mean 0.05 eV (4% of their mean size) and at most 0.20 eV, in 9 cases.", "With three times the starts, on the same potential, 1 of 119 states and 1 of 15 tops were new or over 0.05 eV lower."], "sites": [{"site_under_the_outermost_atoms_Å": 0.0, "the_guest_lies": "beside or over the vacancy, rather than in it", "formation_energy_eV": {"rev-vdW-DF2": 3.06, "RPBE": 2.96, "BEEF-vdW": 3.01, "r²SCAN+rVV10": 3.31, "range": "0.35 eV, 11% of their mean size", "signs": "agree"}, "energy_over_that_at_4.1_Å_eV": {"rev-vdW-DF2": 0.65, "RPBE": 0.61, "BEEF-vdW": 0.6, "r²SCAN+rVV10": 0.78, "range": "0.18 eV, 27% of their mean size", "signs": "agree"}, "in_rev-vdW-DF2": {"move_off_the_site_Å": 0.81, "height_over_the_clean_face's_outermost_atoms_Å": 0.18, "nearest_neighbours_Å": {"Si": [2.45, 2.5], "Nb": [2.5, 2.71]}, "bader_charge_e": -0.27, "largest_move_of_a_film_atom_Å": 0.24, "it_and_its_neighbours_Å": "W 0.00 0.00 0.18; Si -0.80 -0.27 -2.11; Nb 1.59 -1.29 -1.25; Si -0.79 -2.34 -0.19; Nb -2.01 1.56 -0.77"}}, {"site_under_the_outermost_atoms_Å": 0.4, "the_guest_lies": "in the site", "formation_energy_eV": {"rev-vdW-DF2": 2.86, "RPBE": 2.71, "BEEF-vdW": 2.69, "r²SCAN+rVV10": 2.91, "range": "0.22 eV, 8% of their mean size", "signs": "agree"}, "energy_over_that_at_4.1_Å_eV": {"rev-vdW-DF2": 0.45, "RPBE": 0.35, "BEEF-vdW": 0.28, "r²SCAN+rVV10": 0.38, "range": "0.17 eV, 47% of their mean size", "signs": "agree"}, "in_rev-vdW-DF2": {"move_off_the_site_Å": 0.48, "height_over_the_clean_face's_outermost_atoms_Å": -0.13, "nearest_neighbours_Å": {"Si": [2.51, 2.66, 2.75, 2.78], "Nb": [2.64, 2.73, 3.03]}, "bader_charge_e": -0.14, "largest_move_of_a_film_atom_Å": 1.05, "it_and_its_neighbours_Å": "W 0.00 0.00 -0.13; Si -0.11 1.62 -2.05; Nb 2.34 0.56 -1.23; Si 1.10 -2.42 -0.27; Nb -2.44 0.60 -1.20; Si 1.11 2.51 0.09; Si 0.98 -1.24 -2.42; Nb -1.32 -2.32 -1.55"}}, {"site_under_the_outermost_atoms_Å": 1.9, "the_guest_lies": "in the site", "formation_energy_eV": {"rev-vdW-DF2": 2.08, "RPBE": 2.04, "BEEF-vdW": 2.09, "r²SCAN+rVV10": 2.2, "range": "0.16 eV, 8% of their mean size", "signs": "agree"}, "energy_over_that_at_4.1_Å_eV": {"rev-vdW-DF2": -0.33, "RPBE": -0.31, "BEEF-vdW": -0.32, "r²SCAN+rVV10": -0.33, "range": "0.02 eV, 6% of their mean size", "signs": "agree"}, "in_rev-vdW-DF2": {"move_off_the_site_Å": 0.18, "height_over_the_clean_face's_outermost_atoms_Å": -1.94, "nearest_neighbours_Å": {"Nb": [2.6, 2.74, 2.74, 2.75, 2.79], "Si": [2.61, 2.65, 2.67, 2.74, 2.77]}, "bader_charge_e": -0.11, "largest_move_of_a_film_atom_Å": 0.19, "it_and_its_neighbours_Å": "W 0.00 0.00 -1.94; Nb -1.23 1.87 -0.62; Si 1.20 1.00 0.14; Si 0.02 -2.15 -0.40; Si -1.14 -2.01 -3.27; Nb 1.22 -0.96 -4.20; Si 2.35 1.06 -2.88; Nb 2.38 -1.09 -1.12; Nb -2.39 -1.15 -1.19; Si -2.40 1.05 -2.85; Nb -0.01 2.14 -3.73"}}, {"site_under_the_outermost_atoms_Å": 4.1, "the_guest_lies": "in the site", "formation_energy_eV": {"rev-vdW-DF2": 2.41, "RPBE": 2.36, "BEEF-vdW": 2.41, "r²SCAN+rVV10": 2.53, "range": "0.17 eV, 7% of their mean size", "signs": "agree"}, "in_rev-vdW-DF2": {"move_off_the_site_Å": 0.23, "height_over_the_clean_face's_outermost_atoms_Å": -3.96, "nearest_neighbours_Å": {"Si": [2.61, 2.67, 2.69, 2.76, 2.81, 3.14], "Nb": [2.62, 2.69, 2.76, 2.78, 2.88]}, "bader_charge_e": -0.06, "largest_move_of_a_film_atom_Å": 0.21, "it_and_its_neighbours_Å": "W 0.00 0.00 -3.96; Si 0.14 2.50 -3.20; Nb 0.09 0.34 -1.36; Si 0.01 -2.16 -2.39; Si 1.27 -1.82 -5.48; Nb -2.36 -1.09 -3.25; Si -2.34 1.06 -4.96; Nb -1.12 -0.84 -6.34; Nb 2.46 -1.09 -3.28; Si 2.40 1.07 -4.96; Nb 0.09 2.19 -5.83; Si -2.28 1.40 -2.30"}}], "run_times": ["rev-vdW-DF2 single points on a crystal at several volumes in VASP, 3 runs (1 to 9 atoms): 395 to 774 s each on 16 vCPUs (AMD EPYC).", "RPBE single points on a crystal at several volumes in VASP, 3 runs (1 to 9 atoms): 21 to 153 s each on 16 vCPUs (AMD EPYC).", "BEEF-vdW single points on a crystal at several volumes in VASP, 3 runs (1 to 9 atoms): 228 to 795 s each on 16 vCPUs (AMD EPYC, Intel Xeon).", "r²SCAN+rVV10 single points on a crystal at several volumes in VASP, 3 runs (1 to 9 atoms): 94 to 637 s each on 16 vCPUs (AMD EPYC).", "a search with the learned potential PET-MAD, 5 runs (76 atoms): 61 to 100 s each on 16 vCPUs (AMD EPYC).", "rev-vdW-DF2 relaxation of a slab in VASP, with the learned potential PET-MAD choosing the steps, 6 runs (76 atoms): 728 to 1,627 s each on 16 vCPUs (AMD EPYC, Intel Xeon).", "rev-vdW-DF2 single point on a slab in VASP, with Bader's charges by critic2, 5 runs (76 atoms): 550 to 727 s each on 16 vCPUs (AMD EPYC, Intel Xeon).", "RPBE, BEEF-vdW and r²SCAN+rVV10 single points on a slab in VASP, 5 runs (76 atoms): 2,435 to 6,747 s each on 16 vCPUs (AMD EPYC, Intel Xeon).", "rev-vdW-DF2 test for spin in VASP, 5 runs (76 atoms): 857 to 3,004 s each on 16 vCPUs (AMD EPYC, Intel Xeon)."]}